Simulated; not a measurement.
{"formula": "BaCuSnSb", "space_group": "Cmcm", "property": "Mössbauer parameters", "of": {"nucleus": "119Sn"}, "method": {"name": "r²SCAN+rVV10", "program": "dft", "known_error": "In our tests its isomer shifts missed 27 measured ones by 0.12 mm/s on average, and its splittings were typically a quarter off, and too large for tin(II)."}, "notes": ["The parameters are for atoms at rest. Velocities are for the γ ray of 23.87 keV. The splitting has the sign of eQVzz, for the excited level's tabulated quadrupole moment Q of −132 mb (Stone, IAEA, INDC(NDS)-0833, 2021).", "The isomer shift is against CaSnO₃ or SnO₂, from the density at the nucleus by a straight line that is fitted to the measured shifts of 27 sites. How well it ranks similar crystals hasn't been tested.", "Spin–orbit coupling is left out, which can move the gradients at and beside Sn and Sb. In our tests it moved some heavy elements' by next to nothing, and Bi's in Bi₂Se₃ by over half."], "values": {"sites": {"Sn": {"isomer_shift_mm_per_s": 2.11, "quadrupole_splitting_mm_per_s": 1.52, "Vzz_1e21_V_per_m2": -18.3, "asymmetry": 0.0, "Vzz_axis": "along b"}}}, "structure": {"cell": {"a": 4.776, "b": 18.797, "c": 4.811}, "sites": [["Ba", "4c", 0, 0.1043, 0.25], ["Cu", "4c", 0, 0.3174, 0.25], ["Sn", "4c", 0, 0.7497, 0.25], ["Sb", "4c", 0, 0.4564, 0.25]], "relaxed_in": "r²SCAN+rVV10", "starting_structure": "a calculated one, made by putting other elements into a structure from the Materials Project or the Crystallography Open Database and relaxing it with the learned potential PET-OMat"}, "ground_state": {"method": "r²SCAN+rVV10", "program": "dft", "energy_above_hull_meV_per_atom": 31, "magnetic_order": "none"}, "notes_on_the_results": {"notes": ["By Löwdin's projections, Sn's valence shell holds 1.50 s and 2.90 p electrons, of which the p orbital along the axis of Vzz holds 1.14 electrons, and the two across it 0.88 each on average. These counts move charge from anions to cations, so they compare only between sites with like neighbours, and to about 0.03 electron. In our tests such counts followed large changes of a gradient, but not always those of about 10%. In a few test crystals an s electron was worth about +3.6 mm/s of shift, and a p electron −0.4."]}, "run_times": {"this_property": ["r²SCAN+rVV10 single point with electric field gradients, 2 runs (8 atoms): 18 s (1,080 k-points) and 32 s (1,944 k-points) on 16 vCPUs (AMD EPYC).", "r²SCAN+rVV10 single point (8 atoms, 448 k-points): 46 s on 16 vCPUs (AMD EPYC).", "Together these used 26 vCPU-minutes."]}}